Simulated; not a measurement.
{"formula": "Y2Co14B", "space_group": "P4_2/mnm", "property": "Bader charges", "method": {"name": "r²SCAN, with Bader's analysis of the density", "program": "our DFT code", "known_error": "In our tests on over 100 crystals, our DFT code's and VASP's mean charges of an element differed by 0.01 e in the median, and by about 0.3 e at most, in perchlorates, where our DFT code's match a calculation with all the electrons."}, "notes": ["Sites are numbered by element in the order of the structure's list, and are given only where an element's atoms differ by 0.05 e or more.", "A Bader charge is not an oxidation state: in a salt it's usually smaller, and in an alloy it also counts how the atoms share the space.", "Our own script averages the atoms' charges, and gives any maximum of the density on a bond between two like atoms of a non-metal or metalloid to those atoms.", "Electrons between the atoms, as in an electride, count as an atom's unless the density has a maximum there.", "The remaining notes are on the crystal's structure and ground state.", "r²SCAN puts the magnetic metals Cr, Fe and Co too low in energy beside many of their compounds, so one that has been made can seem unstable, most of all where that element is among its competing phases.", "r²SCAN can give a metal moments that are too large, or that the real one lacks, and can choose the wrong order."], "structure": {"cell": {"a": 8.533, "c": 11.632}, "sites": [["Y", "4f", 0.1453, 0.1453, 0], ["Y", "4g", 0.2705, 0.7295, 0], ["Co", "4c", 0, 0.5, 0], ["Co", "4e", 0, 0, 0.3836], ["Co", "8j", 0.1842, 0.1842, 0.2532], ["Co", "8j", 0.4009, 0.4009, 0.295], ["Co", "16k", 0.0334, 0.6424, 0.1783], ["Co", "16k", 0.0655, 0.7224, 0.3754], ["B", "4f", 0.3746, 0.3746, 0]], "relaxed_in": "r²SCAN", "starting_structure": "a calculated one from the Materials Project"}, "values": {"mean_charges_e": {"Y": 1.68, "Co": -0.2, "B": -0.56}, "charges_of_unlike_sites_e": {"Co1": -0.27, "Co2": -0.06, "Co3": -0.03, "Co4": -0.37, "Co5": -0.25, "Co6": -0.16}, "mean_basin_volumes_Å3": {"Y": 14.6, "Co": 12.4, "B": 8.5}}, "ground_state": {"method": "r²SCAN", "program": "our DFT code", "energy_above_hull_meV_per_atom": 13, "magnetic_order": "ferromagnetic"}, "run_times": {"this_property": ["Our DFT code, r²SCAN single point with Bader charges (68 atoms, 96 k-points, spin-polarised): 8.2 min on 16 vCPUs (AMD EPYC)."]}}